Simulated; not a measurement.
{"fragment": "HBr", "formula": "HBr", "covered_by": "Si*, 25 in the cell, or 18.4 a nm²", "face": "C54-TiSi₂(111)", "about": "Part of a network of reactions for the thermal atomic layer deposition of TiSi2 on itself. The slab was cut from the crystal at rev-vdW-DF2's lattice (a = 4.805, b = 8.267, c = 8.541 Å), and is 6.9 Å thick, with its lowest 42% of atoms held and Si outermost. In rev-vdW-DF2 it had the lowest surface energy of 26 endings of 9 low-index faces that aren't polar, each in its smallest cell, at chemical potentials midway between those of the film's equilibria with its two neighbouring solids. In rev-vdW-DF2's tests of this slab with Cl, CO and an adatom, a finer k-mesh than the energies' moved an energy of adsorption by up to 0.01 eV (1.1%), a wider cell (where the site was the same) by 0.006 eV (0.5%), and more held layers by 0.04 eV (3.5%), where the percentages are of those energies' mean size. The film is taken to be this form of the crystal, though it may grow in another, or be amorphous.", "method": "Plane-wave PAW DFT in our DFT code. rev-vdW-DF2 made the structures and vibrations, from starts that learned potentials proposed, and r²SCAN+rVV10, optB88-vdW and RPBE are single points on those structures. optB88-vdW is close kin to rev-vdW-DF2, so their agreement shows little. RPBE has no dispersion, so it binds large fragments too weakly, to the slab and to each other. A star marks what is adsorbed. Energies are electronic, with no zero-point energy unless they say so. PET-MAD ran with D3 dispersion. The slab is Ti24Si48, with its lowest 30 atoms held, in a cell of 1.36 nm² by 25 Å, with a dipole correction. Its k-mesh is 2×2 shifted for structures and 3×3 for energies, which are extrapolated from a Gaussian smearing of 0.2 eV. Each energy had a search for lower electronic states. rev-vdW-DF2's also tested for a magnet, and the other methods have spin only where it found one. In a bond or a structure the slab's atoms are marked (s) and the layer's (l), and z is from the slab's highest atom under the layer alone. Atoms count as bonded within 1.22 times the sum of their covalent radii plus 0.1 Å, and hollows of different stacking aren't told apart. Wavenumbers are with the slab held still, so by the reduced mass the stretch of a bond to one of its atoms is too low, by up to about half where that atom is much the lighter. The layer is held still too, so the stretch of a heavy atom's bond to one of its light atoms can be several times too low. The layer serves as the surface. Its atoms stay near their places in the lowest arrangement found in which all touch the slab, and none of the slab's moves by over about 1.8 Å. Each energy is taken against that layer alone. Whatever the equation names is added to the whole layer. Whether such a layer would form, or last at a process's temperature, isn't tested here.", "the_layer_alone_in_rev-vdW-DF2": {"copies_by_their_bonds": {"Si to 1 Si": 7, "Si to 2 Si and 1 Ti": 4, "no bond to the slab": 4, "Si to 4 Si and 2 Ti": 3, "Si to 1 Si and 1 Ti": 2, "Si to 3 Si and 1 Ti": 2, "Si to 2 Si and 2 Ti": 2, "Si to 3 Si and 2 Ti": 1}, "contacts_of_bonding_length_between_copies": {"Si–Si": 42}, "it_rebuilds_the_face": "It moves atoms of the slab by up to about 1.3 Å."}, "known_errors": ["Against 9 binding energies of H, O and small molecules on Ru, Rh and Ir, derived from measurements, the mean absolute error was 0.33 eV (29% of the mean size) in rev-vdW-DF2, 0.49 (43%) in r²SCAN+rVV10, 0.33 (29%) in optB88-vdW and 0.29 (25%) in RPBE. In rev-vdW-DF2, all of them were too strong. RPBE's error is mostly that of NH₃ and two alkanes, which it binds too weakly or not at all. In rev-vdW-DF2, 7 differences between them of over 0.2 eV (0.61 on average) were 25% off, and 100% had the right sign. So rev-vdW-DF2 missed our pass mark (0.2 eV and 25%, with differences under 50% off and 85% right in sign). Trends between faces are barely tested. No measured case had a halogen, a precursor or a large ligand, or was on Mo or a compound.", "That check is of clean faces. Among spectators only two values were checked, water's binding among O on Ru and CO's barrier to burning among O on Rh (with 0.44 of a layer, against the measured 0.5), and the mean absolute error was 0.18 eV (20% of the mean size) in rev-vdW-DF2, 0.33 (37%) in r²SCAN+rVV10, 0.18 (21%) in optB88-vdW and 0.27 (30%) in RPBE. These are too few for a pass.", "A lower arrangement may exist. A fragment that is no step's reactant has seldom had such a start.", "Of 161 random states and tops on covered faces, a search twice as long from another seed found one lower by over 0.1 eV for 29 (18%), by 1.12 eV at most, and only a higher one for 25. It found one for 1 of the 2 that had none.", "In 14 random cases with no spin in the narrower cells, VASP's r²SCAN+rVV10 gave the saddles' heights over their two ends within 0.008 eV of this program's on average (1.0% of their mean size), and 0.04 eV at worst."], "search": "The learned potential PET-MAD relaxed 32 starts, and then 16 changes to the lowest. Another learned potential relaxed the lowest again, with more starts. DFT relaxed 5 of the proposed structures.", "reaction": "HBr(g) → HBr*", "its_energy_eV": {"covered": {"optB88-vdW": -1.0, "RPBE": -0.35, "signs": "agree"}, "clean": {"rev-vdW-DF2": -0.26, "r²SCAN+rVV10": -0.26, "optB88-vdW": -0.29, "RPBE": 0.04}}, "rise_from_the_clean_face_eV": {"r²SCAN+rVV10": -0.64, "optB88-vdW": -0.71, "RPBE": -0.39, "signs": "agree"}, "in_rev-vdW-DF2": {"bonded": "no bond to the slab", "bonded_on_the_clean_face": "no bond to the slab", "bonds_to_the_slab_Å": "none, and the nearest contact is 2.14 Å", "own_bonds_Å": {"Br1–H2": 1.51}, "bader_charge_e": -0.13, "bader_charges_e": {"Br1": -0.25, "H2": 0.12}, "work_function_eV": {"the_layer_alone": 4.62, "with_it": 4.86}, "wavenumbers_cm-1": "17 33 53 396 462 1637", "structure_Å": "Br1 0.00 0.00 4.79; H2 -1.30 0.61 4.34"}, "doubts": ["Some of these results are doubtful; see the notes after them."], "notes_on_the_results": {"doubts": ["HBr* moves distant atoms of the slab or the layer by up to 1.57 Å, so its energy may include a change of the face itself.", "In rev-vdW-DF2 4 of 5 starts of HBr* didn't stay as they were. The lowest of those became Br* + H*, 2.07 eV below the given state, which may be short-lived.", "The layer itself may not last. In rev-vdW-DF2 a structure of it in which a copy rose out of contact with the slab lay 0.59 eV lower, and was set aside."]}, "run_times": ["a search for a fragment's layers with the learned potential PET-MAD (102 atoms): 2,171 s on 16 vCPUs (AMD EPYC).", "anneals by molecular dynamics, and relaxations with a learned potential, and not DFT (97 atoms): 105 s on one shared H100.", "relaxations with a learned potential, and not DFT, 2 runs (97 to 99 atoms): 3 to 8 s each on one shared H100.", "rev-vdW-DF2 relaxation of a slab in our DFT code, 10 runs (97 to 99 atoms): 93 to 680 s each on 16 vCPUs (AMD EPYC, Intel Xeon).", "rev-vdW-DF2 single point on a slab in our DFT code, with a search for lower electronic states, 4 runs (97 to 99 atoms): 18 to 316 s each on 16 vCPUs (AMD EPYC).", "a search for a fragment's poses with the learned potential PET-MAD (99 atoms): 254 s on 16 vCPUs (AMD EPYC).", "r²SCAN+rVV10 single point on a slab in our DFT code, with a search for lower electronic states, 2 runs (97 to 99 atoms): 218 to 391 s each on 16 vCPUs (AMD EPYC, Intel Xeon).", "optB88-vdW single point on a slab in our DFT code, with a search for lower electronic states, 2 runs (97 to 99 atoms): 48 to 65 s each on 16 vCPUs (Intel Xeon).", "RPBE single point on a slab in our DFT code, with a search for lower electronic states, 2 runs (97 to 99 atoms): 26 to 63 s each on 16 vCPUs (AMD EPYC, Intel Xeon).", "rev-vdW-DF2 force constants of an adsorbate by finite differences in our DFT code (99 atoms): 315 s on 16 vCPUs (Intel Xeon)."]}